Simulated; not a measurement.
{"formula": "AgInI4", "space_group": "I-4", "property": "spin–orbit splittings at the band edges", "method": {"name": "r²SCAN with spin–orbit coupling", "program": "dft", "known_error": "In our tests on 11 semiconductors with no atom heavier than tellurium, r²SCAN's split-off energies were typically 5% under the measured ones (in Carrier and Wei, arXiv:cond-mat/0403409), while its gaps are usually too narrow, and its spin splittings have had only one test against measurement (Sakano et al., arXiv:1205.3005)."}, "notes": ["The bands, and so the gap, were made self-consistent with spin–orbit coupling, with no atom moved.", "The remaining notes are on the crystal's structure and ground state.", "r²SCAN+rVV10 puts Cu's and Ag's filled d levels too high, so such a compound's gap is typically 1 to 2 eV too narrow, and can close.", "With spin–orbit coupling a gap in r²SCAN+rVV10 is usually too narrow, so it needn't be nearer the real one than the gap without."], "values": {"r²SCAN_gap_without_the_coupling_eV": 2.24, "r²SCAN_gap_with_the_coupling_eV": 1.97, "valence_top_at": "Γ", "conduction_bottom_at": "Γ", "valence_split_off_energy_eV": 0.79, "valence_spin_splitting_meV": 0, "valence_spin_splitting_coefficient_α_eV_Å": 0.11, "conduction_spin_splitting_meV": 0, "conduction_spin_splitting_coefficient_α_eV_Å": 0.15}, "structure": {"cell": {"a": 6.283, "c": 12.161}, "sites": [["Ag", "2a", 0, 0, 0], ["In", "2c", 0, 0.5, 0.25], ["I", "8g", 0.2378, 0.2261, 0.3757]], "relaxed_in": "r²SCAN+rVV10", "starting_structure": "a calculated one, made by putting other elements into a structure from the Materials Project or the Crystallography Open Database and relaxing it with the learned potential PET-OMat"}, "ground_state": {"method": "r²SCAN+rVV10", "program": "dft", "energy_above_hull_meV_per_atom": 0, "magnetic_order": "none"}, "notes_on_the_results": {"notes": ["Without the coupling, the valence edge at Γ has three levels within 26 meV. With it, the second pair of levels there lies 36 meV lower than the first, and the third 808 meV lower. That fits one threefold level which the crystal field has split, with a split-off energy of 789 meV, though the levels' orbitals weren't examined.", "Without the coupling, the conduction edge isn't a threefold level that lies clear of the other bands, so it gets no split-off energy.", "Spins at the valence edge: the band's two branches lie within 1 meV of each other. Near Γ they part by 2αk, with a linear coefficient α of 0.11 eV Å across [0 0 1] and next to nothing along it. The spins turn the opposite way to k as k goes round the point, in Dresselhaus's pattern. Their component along any one axis makes up at most 50% of their squared length, with each direction of k weighted by its splitting squared. Rashba's pattern makes up 0% of the spins' squared length, with the same weights.", "Spins at the conduction edge: the band's two branches lie within 1 meV of each other. Near Γ they part by 2αk, with a linear coefficient α of 0.15 eV Å across [0 0 1] and next to nothing along it. The spins turn the opposite way to k as k goes round the point, in Dresselhaus's pattern. Their component along any one axis makes up at most 50% of their squared length, with each direction of k weighted by its splitting squared. Rashba's pattern makes up 0% of the spins' squared length, with the same weights."]}, "run_times": {"this_property": ["r²SCAN single point, 2 runs (6 atoms): 8 s (36 k-points) and 10 s (144 k-points) on 4 vCPUs (Intel Xeon).", "r²SCAN single point with band energies, 2 runs (6 atoms, 36 k-points): 8 s (bands at 3 k-points) and 21 s (bands at 62 k-points) on 4 vCPUs (Intel Xeon).", "r²SCAN+SOC single point with band energies (6 atoms, 36 k-points, with a search for the band edges over many further k-points): 20 s on 16 vCPUs (AMD EPYC).", "Together these used 8.5 vCPU-minutes."]}}